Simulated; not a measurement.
{"formula": "Li3N", "space_group": "P6/mmm", "property": "the elastic constants, and the bulk, shear and Young's moduli, in a hybrid", "method": {"name": "small strains in a hybrid, starting from the crystal as relaxed in r²SCAN0", "program": "dft", "run_in": "r²SCAN0", "as_run": ["There are no elastic constants in r²SCAN0. A strained cell's energy doesn't fit a stress that is linear in the strain, as happens near an instability. That was in r²SCAN at the hybrid's lattice, where the cells are first relaxed, so none was run in the hybrid."], "in_general": "The crystal is strained slightly along each independent direction, in the hybrid that relaxed it and its own magnetic order. Each cell's atoms are relaxed on a coarse k-mesh, and r²SCAN's change of stress on a fine one corrects for that, except in a magnetic or correlated insulator, or where a strain nearly closes r²SCAN's gap. The moduli are Hill's means at 0 K. The DFT code relaxes the crystal and each strained cell's atoms, and gives the stresses. Our own scripts combine them and fit the constants."}, "structure": {"cell": {"a": 3.584, "c": 3.838}, "sites": [["Li", "1a", 0, 0, 0], ["Li", "2d", "1/3", "2/3", 0.5], ["N", "1b", 0, 0, 0.5]], "relaxed_in": "r²SCAN0", "starting_structure": "a measured one from the Crystallography Open Database"}, "values": {"bulk_modulus_in_GPa": null, "shear_modulus_in_GPa": null, "Young's_modulus_in_GPa": null}, "notes_on_the_results": {"notes": ["There are no elastic constants in r²SCAN0. A strained cell's energy doesn't fit a stress that is linear in the strain, as happens near an instability. That was in r²SCAN at the hybrid's lattice, where the cells are first relaxed, so none was run in the hybrid."]}, "run_times": {"this_calculation": ["r²SCAN relaxation in a fixed cell for the elastic constants, 5 runs (4 atoms, 8×8×8 k-mesh): from 2 s (1 step) to 22 s (12 steps) on 4 vCPUs (Intel Xeon), summing to 45 s."]}}